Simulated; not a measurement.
{"formula": "KIBr", "space_group": "C2/m", "property": "band gap", "method": {"name": "HSE06, without phonons or spin–orbit coupling, but for the values that name the coupling", "program": "dft", "known_error": "In our tests on 150 semiconductors to which it gave 1 to 4 eV, HSE06 missed the measured gap by 0.3 eV on average, and was up to about 1 eV too narrow in ionic ones."}, "notes": ["The change that spin–orbit coupling makes to the gap is from HSE06 made self-consistent with it.", "In our tests on 16 gaps under 4 eV, HSE06 with the coupling was 0.2 eV narrower than measured on average, and it can be 1 eV narrower in an ionic crystal.", "Coordinates of k are in the reciprocal axes of the conventional cell."], "values": {"band_gap_eV": 2.82, "gap_type": "indirect, but nearly direct", "valence_top_at": "zone-boundary point k = (1, 0, −0.5)", "conduction_bottom_at": "zone-boundary point k = (1, 0, 0)", "least_direct_gap_eV": 2.83, "least_direct_gap_at": "zone-boundary point k = (1, 0, 0)", "band_gap_with_spin_orbit_eV": 2.66, "least_direct_gap_with_spin_orbit_eV": 2.67}, "structure": {"cell": {"a": 22.899, "b": 4.564, "c": 4.573, "beta": 93.54}, "sites": [["K", "4i", 0.168, 0, 0.2194], ["I", "4i", 0.444, 0, 0.1006], ["Br", "4i", 0.3121, 0, 0.2813]], "relaxed_in": "r²SCAN+rVV10", "starting_structure": "a calculated one from the Alexandria database"}, "ground_state": {"method": "r²SCAN+rVV10", "program": "dft", "energy_above_hull_meV_per_atom": 24, "band_gap_eV": 2.12, "band_gap_with_spin_orbit_eV": 1.99, "magnetic_order": "none"}, "notes_on_the_results": {"notes": ["The remaining notes are on the crystal's structure and ground state.", "The crystal's relaxation began in space group P-1 with 6 atoms in the primitive cell, and ended within 0.03 Å of the higher symmetry of space group C2/m."]}, "run_times": {"this_property": ["HSE06 single point with band energies, 2 runs (6 atoms): 9 s (18 k-points, bands at 3 k-points) and 28 s (50 k-points, bands at 11 k-points) on 16 vCPUs (Intel Xeon).", "HSE06+SOC single point with band energies (6 atoms, 18 k-points, bands at 3 k-points): 25 s on 16 vCPUs (AMD EPYC).", "Together these used 17 vCPU-minutes."]}}